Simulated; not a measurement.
{"formula": "Sc4Hf2Sn3C3", "space_group": "C2/c", "property": "orbital make-up of the electronic states", "method": {"name": "r²SCAN, with Löwdin's projections of the states", "program": "our DFT code", "known_error": "In our tests on 61 crystals, our DFT code and VASP agreed within 0.05 eV on a centre and 1 point on a share nine times in ten, but another choice of orbitals often changes a share by 10 to 60% of itself, and typically moves a centre by 0.1 eV, or by 0.3 for an early metal's d and 0.7 for a metal's p."}, "notes": ["Our DFT code projects the states on free atoms' orbitals, made orthogonal by Löwdin's method, and our own script averages over energy, so counts and shares are approximate.", "A shell's centre is the mean energy of the middle 80% of its filled states, over all its element's atoms, and its marks are the means around their 10% and 90% points. Its count includes its share of the bonds, so a formally empty shell has one too.", "Energies are from the Fermi level, and states are counted down to −17 eV. A shell may have gaps between its marks, so its centre is a mean and needn't be a level. Weight in a distant band can pull a mark far out, and the centre too.", "Densities of states are of both spins, and are converged to about 5%, except beside narrow peaks and in dips. Those at the Fermi level are averaged over about 0.1 eV, so beside a steep edge they take in its tail.", "The rest of the states lies in shells that aren't named, such as most elements' outer s, or in no orbital, as between the atoms. Most metals' empty p shells aren't projected on, so their neighbours' counts and shares take in part of that weight.", "The d shell of Sc is wide enough to take in part of the neighbours' states, so its weight in the filled states and at the Fermi level can be too high.", "These states are calculated without spin–orbit coupling, which would split Hf 5d and Sn 5p.", "The remaining notes are on the crystal's structure and ground state.", "r²SCAN puts grey tin, the reference for Sn, about 0.1 eV per atom too far below white tin, the metal (against the real difference in Mehl et al., arXiv:2010.07168). So a metal's formation energy can be about 0.1 eV too high for each Sn atom, as our fit to measured intermetallics also finds, with a wide scatter. That changes its energy above the hull only where elemental Sn is a competing phase."], "values": {"filled_shells": {"Sc 3d": {"electrons_per_atom": 1.8, "centre_eV": -2.24, "lower_mark_eV": null, "upper_mark_eV": -0.3}, "Hf 5d": {"electrons_per_atom": 2.9, "centre_eV": null, "lower_mark_eV": null, "upper_mark_eV": -0.6}, "Sn 5s": {"electrons_per_atom": 1.5, "centre_eV": -7.25, "lower_mark_eV": -9.6, "upper_mark_eV": -3.2}, "Sn 5p": {"electrons_per_atom": 2.9, "centre_eV": -2.63, "lower_mark_eV": null, "upper_mark_eV": -1.0}, "C 2p": {"electrons_per_atom": 3.4, "centre_eV": -2.7, "lower_mark_eV": -4.1, "upper_mark_eV": -1.7}}, "states_at_the_fermi_level_per_eV_per_atom": 0.3, "mean_states_per_eV_per_atom_in_ranges_from_the_fermi_level": {"−1.5 to 0 eV": 0.35, "−0.3 to 0 eV": 0.36, "0 to 0.3 eV": 0.27, "0 to 1.5 eV": 0.36}, "shares_at_the_fermi_level_percent": {"Sc 3d": 49, "Hf 5d": 25, "Sn 5p": 17, "C 2p": 3, "Sn 5s": 2, "the rest": 4}, "states_at_the_fermi_level_per_eV_per_atom_of_its_element": {"Sc 3d": 0.44, "Hf 5d": 0.45, "Sn 5s": 0.026, "Sn 5p": 0.2, "C 2p": 0.035}}, "structure": {"cell": {"a": 10.081, "b": 5.823, "c": 15.011, "beta": 103}, "sites": [["Sc", "8f", 0.1113, 0.0786, 0.0842], ["Sc", "8f", 0.2195, 0.0863, 0.4158], ["Hf", "8f", 0.059, 0.4141, 0.9197], ["Sn", "4e", 0, 0.9091, 0.25], ["Sn", "8f", 0.1621, 0.4213, 0.249], ["C", "4c", 0.25, 0.25, 0], ["C", "8f", 0.0799, 0.2604, 0.5]], "relaxed_in": "r²SCAN", "starting_structure": "a calculated one from the Open Quantum Materials Database"}, "ground_state": {"method": "r²SCAN", "program": "our DFT code", "energy_above_hull_meV_per_atom": 30, "magnetic_order": "none"}, "notes_on_the_results": {"notes": ["Part of Hf 5d lies far down, among the s bands, which pull its lower mark down to −8.5 eV, and can pull its centre too, which comes out at −2.96 eV, so neither is given as a value.", "Part of Sc 3d lies far down, among the s bands, which pull its lower mark down to −7.1 eV, so that isn't given as a value.", "Part of Sn 5p lies far down, among the s bands, which pull its lower mark down to −6.6 eV, so that isn't given as a value.", "Within 1.5 eV of the Fermi level the density of states, per eV and atom and averaged over about 0.1 eV, is highest (1.20) at the lower end of that range. Within 1.5 eV of the Fermi level it is lowest (0.14) at −1.05 eV."]}, "run_times": {"this_property": ["Our DFT code, r²SCAN single point with density of states (24 atoms, 7×7×7 k-mesh, 14×14×14 k-mesh for the density of states): 4.3 min on 16 vCPUs (AMD EPYC)."]}}